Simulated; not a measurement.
{"formula": "CaYMg14", "space_group": "P4/mmm", "property": "Bader charges", "method": {"name": "r²SCAN, with Bader's analysis of the density", "program": "our DFT code", "known_error": "In our tests on over 100 crystals, our DFT code's and VASP's mean charges of an element differed by 0.01 e in the median, and by about 0.3 e at most, in perchlorates, where our DFT code's match a calculation with all the electrons."}, "notes": ["Sites are numbered by element in the order of the structure's list, and are given only where an element's atoms differ by 0.05 e or more.", "A Bader charge is not an oxidation state: in a salt it's usually smaller, and in an alloy it also counts how the atoms share the space.", "Our own script averages the atoms' charges, and gives any maximum of the density on a bond between two like atoms of a non-metal or metalloid to those atoms.", "Electrons between the atoms, as in an electride, count as an atom's unless the density has a maximum there."], "values": {"mean_charges_e": {"Ca": 1.17, "Y": 0.92, "Mg": -0.15}, "charges_of_unlike_sites_e": {"Mg1": 0.28, "Mg2": 0.49, "Mg3": -0.48, "Mg4": 0.32, "Mg5": -0.32}, "mean_basin_volumes_Å3": {"Ca": 16.6, "Y": 23.8, "Mg": 24.7}}, "structure": {"cell": {"a": 6.944, "c": 8.006}, "sites": [["Ca", "1a", 0, 0, 0], ["Y", "1c", 0.5, 0.5, 0], ["Mg", "1b", 0, 0, 0.5], ["Mg", "1d", 0.5, 0.5, 0.5], ["Mg", "2e", 0, 0.5, 0.5], ["Mg", "2f", 0, 0.5, 0], ["Mg", "8r", 0.2522, 0.2522, 0.2669]], "relaxed_in": "r²SCAN", "starting_structure": "a calculated one from the Alexandria database"}, "ground_state": {"method": "r²SCAN", "program": "our DFT code", "energy_above_hull_meV_per_atom": 27, "magnetic_order": "none"}, "notes_on_the_results": {"notes": ["The remaining notes are on the crystal's structure and ground state.", "The crystal's relaxation began in space group Amm2 with 16 atoms in the primitive cell, and ended within 0.03 Å of the higher symmetry of space group P4/mmm."]}, "run_times": {"this_property": ["Our DFT code, r²SCAN single point with Bader charges (16 atoms, 588 k-points): 12 s on 16 vCPUs (AMD EPYC)."]}}